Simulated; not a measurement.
{"series": "Core levels after adsorption of chlorinating gases on amorphous Si₃N₄ with 4.3 NH₂ and 4.3 NH per nm²", "what_changes": "the gas", "about": "These values are gathered from the members' own records, and the series may have further members that aren't given here. A pair of members is compared in the methods that have both. The methods disagree on it if two put it in opposite orders, each by more than any stated margin, and it's otherwise too close to tell if one is within that margin. Signs are counted likewise. A percentage is null where the mean size is within the margin. Agreement between methods doesn't show that they're right.", "quantities": [{"quantity": "Cl 2p3/2 binding energy from the clean face's vacuum level, in eV", "methods_and_checks": ["Plane-wave PAW DFT in VASP 6.6.1, as the difference of total energies with and without a core hole, corrected on a surface for the hole's periodic images. Each functional takes the same structure, which r²SCAN+rVV10 in our DFT code relaxed, mostly from a learned potential's proposal. Each element's binding energies are tied to one measured line, so the functionals' agreement on their size shows little, and it's their changes between members that test them. The runs have a frozen core, and on our test molecules r²SCAN's 2p shifts of Al, Si, P and S were on average 6 to 7% larger than all-electron PySCF's, by up to 0.6 eV, and some metals' were off by as large a share or more. A small shift whose initial- and final-state parts nearly cancel can be off by a larger one. A member with unlike atoms of an element gives the sort that its note names. Unless the quantity names an element, that atom can be of another element from one member to the next, as the one that binds comes first. Outside metals each face has its own zero, its vacuum level, so a change of binding energy between faces includes that of their potentials, and spectra wouldn't show it as it stands. Members can differ in their site and coverage, and their own records have the known errors."], "members": [{"member": "Cl2", "note": "2p3/2 of Cl in Cl2, bonded to Cl, and to N of the surface; its own record has a doubt; its sort is unchecked against measurements. Its energy was slow to settle, probably as electrons drifted into a level that the hole pulls down, so every functional's value may include some or all of that transfer. Its values, but for PBEsol's, are from a second start, which stops sooner, with less transfer of electrons, and where a transfer is real the first may be the better.", "r²SCAN": 203.67, "HSE06": 203.88, "PBEsol": 203.59}, {"member": "BCl3", "note": "2p3/2 of Cl in BCl3, bonded to B; its sort is unchecked against measurements", "r²SCAN": 202.86, "HSE06": 202.84, "PBEsol": 202.89}], "agreement": {"margin": 0.1, "all methods": {"on_each_member's_sign": {"agree": 2, "disagree": 0}, "on_each_pair's_order": {"agree": 1, "disagree": 0}}, "HSE06 against r²SCAN": {"on_each_member's_sign": {"agree": 2, "disagree": 0}, "on_each_pair's_order": {"agree": 1, "disagree": 0}, "mean_difference": 0.095, "mean_absolute_difference_as_percent_of_the_mean_size": 0.1, "mean_absolute_difference_in_changes_between_members_as_percent_of_their_mean_size": 28.4}, "PBEsol against r²SCAN": {"on_each_member's_sign": {"agree": 2, "disagree": 0}, "on_each_pair's_order": {"agree": 1, "disagree": 0}, "mean_difference": -0.025, "mean_absolute_difference_as_percent_of_the_mean_size": 0.0, "mean_absolute_difference_in_changes_between_members_as_percent_of_their_mean_size": 13.6}}}, {"quantity": "shift of the named atom's line from the free molecule's, in eV", "methods_and_checks": ["Plane-wave PAW DFT in VASP 6.6.1, as the difference of total energies with and without a core hole, corrected on a surface for the hole's periodic images. Each functional takes the same structure, which r²SCAN+rVV10 in our DFT code relaxed, mostly from a learned potential's proposal. Each element's binding energies are tied to one measured line, so the functionals' agreement on their size shows little, and it's their changes between members that test them. The runs have a frozen core, and on our test molecules r²SCAN's 2p shifts of Al, Si, P and S were on average 6 to 7% larger than all-electron PySCF's, by up to 0.6 eV, and some metals' were off by as large a share or more. A small shift whose initial- and final-state parts nearly cancel can be off by a larger one. A member with unlike atoms of an element gives the sort that its note names. Unless the quantity names an element, that atom can be of another element from one member to the next, as the one that binds comes first. Outside metals each face has its own zero, its vacuum level, so a change of binding energy between faces includes that of their potentials, and spectra wouldn't show it as it stands. Members can differ in their site and coverage, and their own records have the known errors."], "members": [{"member": "Cl2", "note": "2p3/2 of Cl in Cl2, bonded to Cl, and to N of the surface; counted from free Cl2's Cl bonded to Cl; its own record has a doubt; its sort is unchecked against measurements. Its energy was slow to settle, probably as electrons drifted into a level that the hole pulls down, so every functional's value may include some or all of that transfer. Its values, but for PBEsol's, are from a second start, which stops sooner, with less transfer of electrons, and where a transfer is real the first may be the better.", "r²SCAN": -4.25, "HSE06": -4.02, "PBEsol": -4.32}, {"member": "BCl3", "note": "1s of B in BCl3, bonded to 3 Cl, and to N of the surface; counted from free BCl3's B bonded to 3 Cl; its sort is unchecked against measurements", "r²SCAN": -3.65, "HSE06": -3.75, "PBEsol": -3.61}], "agreement": {"margin": 0.1, "all methods": {"on_each_member's_sign": {"agree": 2, "disagree": 0}, "on_each_pair's_order": {"agree": 1, "disagree": 0}}, "HSE06 against r²SCAN": {"on_each_member's_sign": {"agree": 2, "disagree": 0}, "on_each_pair's_order": {"agree": 1, "disagree": 0}, "mean_difference": 0.065, "mean_absolute_difference_as_percent_of_the_mean_size": 4.2, "mean_absolute_difference_in_changes_between_members_as_percent_of_their_mean_size": 55.0}, "PBEsol against r²SCAN": {"on_each_member's_sign": {"agree": 2, "disagree": 0}, "on_each_pair's_order": {"agree": 1, "disagree": 0}, "mean_difference": -0.015, "mean_absolute_difference_as_percent_of_the_mean_size": 1.4, "mean_absolute_difference_in_changes_between_members_as_percent_of_their_mean_size": 18.3}}}, {"quantity": "shift from the substrate's own line, of a surface atom that the species has changed, in eV", "methods_and_checks": ["Plane-wave PAW DFT in VASP 6.6.1, as the difference of total energies with and without a core hole, corrected on a surface for the hole's periodic images. Each functional takes the same structure, which r²SCAN+rVV10 in our DFT code relaxed, mostly from a learned potential's proposal. Each element's binding energies are tied to one measured line, so the functionals' agreement on their size shows little, and it's their changes between members that test them. The runs have a frozen core, and on our test molecules r²SCAN's 2p shifts of Al, Si, P and S were on average 6 to 7% larger than all-electron PySCF's, by up to 0.6 eV, and some metals' were off by as large a share or more. A small shift whose initial- and final-state parts nearly cancel can be off by a larger one. A member with unlike atoms of an element gives the sort that its note names. Unless the quantity names an element, that atom can be of another element from one member to the next, as the one that binds comes first. Outside metals each face has its own zero, its vacuum level, so a change of binding energy between faces includes that of their potentials, and spectra wouldn't show it as it stands. Members can differ in their site and coverage, and their own records have the known errors."], "members": [{"member": "Cl2", "note": "1s of surface N bonded to 2 H and Si, and to Cl of the species; its sort is unchecked against measurements", "r²SCAN": 2.29, "HSE06": 2.2, "PBEsol": 2.15}, {"member": "BCl3", "note": "1s of surface N bonded to H and 2 Si, and to B of the species; its sort is unchecked against measurements", "r²SCAN": 1.68, "HSE06": 1.7, "PBEsol": 1.58}], "agreement": {"margin": 0.1, "all methods": {"on_each_member's_sign": {"agree": 2, "disagree": 0}, "on_each_pair's_order": {"agree": 1, "disagree": 0}}, "HSE06 against r²SCAN": {"on_each_member's_sign": {"agree": 2, "disagree": 0}, "on_each_pair's_order": {"agree": 1, "disagree": 0}, "mean_difference": -0.035, "mean_absolute_difference_as_percent_of_the_mean_size": 2.8, "mean_absolute_difference_in_changes_between_members_as_percent_of_their_mean_size": 18.0}, "PBEsol against r²SCAN": {"on_each_member's_sign": {"agree": 2, "disagree": 0}, "on_each_pair's_order": {"agree": 1, "disagree": 0}, "mean_difference": -0.12, "mean_absolute_difference_as_percent_of_the_mean_size": 6.0, "mean_absolute_difference_in_changes_between_members_as_percent_of_their_mean_size": 6.6}}}]}